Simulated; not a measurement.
{"formula": "RbKCeCl6", "space_group": "P-31c", "property": "band gap", "method": {"name": "HSE06, without phonons or spin–orbit coupling, but for the values that name the coupling", "program": "dft", "known_error": "In our three tests on gaps that end in an empty f level, HSE06 without spin–orbit coupling lay 0 to 1.1 eV above the measured optical gap."}, "notes": ["HSE06's band edges were sought on its k-mesh, at points where the ground state's bands lie at or near their edges, and where its own levels pointed to a narrower gap. So a place that symmetry doesn't fix is usually taken from those bands, and is only rough.", "Coordinates of k are in the reciprocal axes of the conventional cell."], "structure": {"cell": {"a": 7.702, "c": 12.206}, "sites": [["Rb", "2b", 0, 0, 0], ["K", "2c", "1/3", "2/3", 0.25], ["Ce", "2d", "2/3", "1/3", 0.25], ["Cl", "12i", 0.0469, 0.3905, 0.6282]], "relaxed_in": "r²SCAN+rVV10", "starting_structure": "a calculated one from the Alexandria database"}, "values": {"band_gap_eV": 3.26, "gap_type": "direct", "valence_top_at": "near k = (0.67, −0.33, 0.34)", "conduction_bottom_at": "near k = (0.67, −0.33, 0.34)", "least_direct_gap_eV": 3.26, "band_gap_with_spin_orbit_eV": 3.17}, "ground_state": {"method": "r²SCAN+rVV10", "program": "dft", "energy_above_hull_meV_per_atom": 40, "band_gap_eV": 1.9, "magnetic_order": "none"}, "notes_on_the_results": {"notes": ["The conduction bands are as low at M, to within 0.01 eV.", "The gap with spin–orbit coupling is HSE06's, less the 0.09 eV that the coupling takes from the gap in r²SCAN on this structure."]}, "run_times": {"this_property": ["HSE06 single point with band energies (18 atoms, 18 k-points, bands at 3 k-points): 2.1 min on 16 vCPUs (AMD EPYC).", "r²SCAN single point, 2 runs (18 atoms): 11 s (18 k-points) and 14 s (75 k-points) on 4 vCPUs (AMD EPYC).", "r²SCAN single point with band energies, 2 runs (18 atoms, 18 k-points): 11 s (bands at 31 k-points) and 12 s (bands at 34 k-points) on 16 vCPUs (AMD EPYC).", "r²SCAN+SOC single point with band energies (18 atoms, 18 k-points, with a search for the band edges over many further k-points): 15 s on 16 vCPUs (AMD EPYC).", "Together these used 46 vCPU-minutes.", "Of these, the runs added for a study of the band edges with spin–orbit coupling (methods run: r²SCAN, r²SCAN+SOC) used 12 vCPU-minutes.", "A calculation may also rest on runs that weren't added for it."]}}